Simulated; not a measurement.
{"formula": "CdZnS2", "space_group": "Pna2_1", "property": "point defect", "of": {"defect": "S on Cd's site"}, "method": {"name": "HSE06 supercell at one k-point, with the atoms held where r²SCAN left them after a search in PBEsol, and corrected for its size", "program": "VASP 6.6.1, with our DFT code for the band gap and the permittivities, and pydefect 0.10.1 for the correction"}, "notes": ["Charges from +4 to −2 were calculated, in a supercell of 48 atoms whose images lie 9.5 Å apart. There, at one mean-value k-point, away from Γ, VASP relaxed 27 defect structures with PBEsol, and then, with r²SCAN, the best at each charge that the defect held. A relaxation stops, often at its first step in the second functional, once it is predicted to gain under 4 meV more in the first or 8 meV in the second, and that gain is counted. One that runs out of steps may have up to 50 meV left. The size correction (after Kumagai and Oba) uses a static permittivity of 8.6 to 9.2 by axis.", "Only the nearest neighbours are listed, so longer bonds may be left out.", "The remaining notes are on the crystal's structure and ground state.", "The gap in r²SCAN is typically 20 to 30% too narrow, by our tests."], "caution": "Some of these results are doubtful; see the notes after them.", "structure": {"cell": {"a": 6.866, "b": 7.988, "c": 6.5}, "sites": [["Cd", "4a", 0.0876, 0.1235, 0], ["Zn", "4a", 0.0781, 0.6261, -0.0003], ["S", "4a", 0.0678, 0.6115, 0.6402], ["S", "4a", 0.097, 0.1386, 0.6083]], "relaxed_in": "r²SCAN", "starting_structure": "a calculated one from the Alexandria database"}, "values": {"host_band_gap_eV": 2.69, "stable_charges": [2, 1, 0, -1, -2], "transition_levels": [{"charges": "+2/+1", "above_valence_band_eV": 0.1, "below_conduction_band_eV": 2.58}, {"charges": "+1/0", "above_valence_band_eV": 0.74, "below_conduction_band_eV": 1.95}, {"charges": "0/-1", "above_valence_band_eV": 1.75, "below_conduction_band_eV": 0.93}, {"charges": "-1/-2", "above_valence_band_eV": 1.87, "below_conduction_band_eV": 0.82}]}, "ground_state": {"method": "r²SCAN", "program": "our DFT code", "energy_above_hull_meV_per_atom": 6, "magnetic_order": "none"}, "notes_on_the_results": {"notes": ["VASP then ran HSE06 on five of the defect's structures and on the perfect cell, with the atoms held. Those are the states that were stable in r²SCAN or might become so, and the hybrid hasn't tested any other charge. The valence-band top is the perfect cell's highest level, moved by r²SCAN's step from its k-point to the true top, and the gap of 2.7 eV is HSE06's by our DFT code.", "As the Fermi level rises through the gap, the defect's charge goes from +2 to +1, then 0, then −1, then −2. (+2/+1) lies 0.10 eV above the valence-band top and 2.58 eV below the conduction-band bottom. (+1/0) lies 0.74 eV above the valence-band top and 1.95 eV below the conduction-band bottom. (0/−1) lies 1.75 eV above the valence-band top and 0.93 eV below the conduction-band bottom. (−1/−2) lies 1.87 eV above the valence-band top and 0.82 eV below the conduction-band bottom.", "Counting from the valence-band top, the study from r²SCAN's energies, in the same gap, has (+2/+1) at 0.21 eV; (+1/0) at 0.70 eV; (0/−1) at 1.74 eV; (−1/−2) at 1.82 eV.", "At a charge of +2, it has 4 S at 1.96 to 2.68 Å, where Cd had 4 S at 2.54 Å. At a charge of +1, with one unpaired electron and 79% of the atoms' spin on three S, it has 2 S at 2.09 to 2.13 Å, where Cd had 4 S at 2.54 Å (of which 2 S are now 2.86 to 3.01 Å away), and lies 0.5 Å off the site. At a charge of 0, it has 3 S at 2.30 to 2.46 Å, where Cd had 4 S at 2.54 Å (of which 1 S is now 3.36 Å away), and lies 0.8 Å off the site. At a charge of −1, with one unpaired electron and 59% of the atoms' spin on one S, it has 1 S at 2.07 Å, where Cd had 4 S at 2.54 Å (of which 3 S are now 2.84 to 3.43 Å away), and lies 1.1 Å off the site. At a charge of −2, it has 1 S at 2.16 Å and 1 Zn at 2.32 Å, where Cd had 4 S at 2.54 Å (of which 3 S are now 2.90 to 3.79 Å away), and lies 1.9 Å off the site, and one S atom has moved 1.2 Å away from the defect's site.", "That near the valence-band top, and at so high a charge, (+2/+1) may not lie in the gap at all, given the error of the correction for the cell's size.", "The charge −1 is stable by only 0.06 eV, which is within this method's error, so it may not be stable at all. HSE06 often makes so wide a gap too narrow, by a few tenths of an eV or, in the widest, by over 2 eV, so levels may lie further from one edge or both than is given, and one just inside the true gap may be missed."], "on_the_method": {"known_error": "This sort of defect wasn't checked systematically, but donors' levels deeper than 0.1 eV were 0.3 eV from measured ones on average, and anion vacancies' 0.5 eV."}}, "run_times": {"this_property": ["Our DFT code, r²SCAN single point (16 atoms, 36 k-points): 22 s on 4 vCPUs (AMD EPYC).", "Our DFT code, HSE06 single point (16 atoms, 36 k-points): 91 s on 16 vCPUs (AMD EPYC).", "Our DFT code, r²SCAN single point with band energies (16 atoms, 54 k-points, bands at 4 k-points): 28 s on 4 vCPUs (AMD EPYC).", "Our DFT code, r²SCAN DFPT Γ-point phonons, permittivity and Born charges with their ground state (16 atoms, 48 k-points, 150-point k-mesh for the density and further k-points of its own for the field's response): 2.8 min on 16 vCPUs (AMD EPYC).", "pydefect, finite-size charge corrections, 29 runs: 2 to 3 s each on 4 vCPUs (AMD EPYC), summing to 62 s.", "Its runs, timed or not, include those on the perfect crystal, and the semilocal search for the defect's structures."]}}